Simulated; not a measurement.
{"formula": "Ni2TaGa", "space_group": "Fm-3m", "property": "orbital make-up of the electronic states", "method": {"name": "r²SCAN, with Löwdin's projections of the states", "program": "our DFT code", "known_error": "In our tests on 61 crystals, our DFT code and VASP agreed within 0.05 eV on a centre and 1 point on a share nine times in ten, but another choice of orbitals often changes a share by 10 to 60% of itself, and typically moves a centre by 0.1 eV, or by 0.3 for an early metal's d and 0.7 for a metal's p."}, "notes": ["Our DFT code projects the states on free atoms' orbitals, made orthogonal by Löwdin's method, and our own script averages over energy, so counts and shares are approximate.", "A shell's centre is the mean energy of the middle 80% of its filled states, over all its element's atoms, and its marks are the means around their 10% and 90% points. Its count includes its share of the bonds, so a formally empty shell has one too.", "Energies are from the Fermi level, and states are counted down to −12 eV, or −17 for Ta 5d, Ga 4s and Ga 4p. A shell may have gaps between its marks, so its centre is a mean and needn't be a level. Weight in a distant band can pull a mark far out, and the centre too.", "Densities of states are of both spins, and are converged to about 5%, except beside narrow peaks and in dips. Those at the Fermi level are averaged over about 0.1 eV, so beside a steep edge they take in its tail.", "The rest of the states lies in shells that aren't named, such as most elements' outer s, or in no orbital, as between the atoms. Most metals' empty p shells aren't projected on, so their neighbours' counts and shares take in part of that weight.", "These states are calculated without spin–orbit coupling, which would split Ta 5d.", "The remaining notes are on the crystal's structure and ground state.", "A real form can lie above another if it is made at high pressure or temperature. DFT can also misrank two forms, as r²SCAN puts rutile above anatase, and hcp Co above bcc."], "structure": {"cell": {"a": 5.922}, "sites": [["Ni", "8c", 0.25, 0.25, 0.25], ["Ta", "4a", 0, 0, 0], ["Ga", "4b", 0.5, 0.5, 0.5]], "relaxed_in": "r²SCAN", "starting_structure": "a measured one from the Crystallography Open Database"}, "values": {"filled_shells": {"Ni 3d": {"electrons_per_atom": 8.8, "centre_eV": -2.39, "lower_mark_eV": -3.9, "upper_mark_eV": -0.8}, "Ta 5d": {"electrons_per_atom": 4.1, "centre_eV": -3.31, "lower_mark_eV": -6.2, "upper_mark_eV": -0.6}, "Ga 4s": {"electrons_per_atom": 1.1, "centre_eV": -8.07, "lower_mark_eV": -9.8, "upper_mark_eV": -4.1}, "Ga 4p": {"electrons_per_atom": 2.7, "centre_eV": -4.04, "lower_mark_eV": -6.7, "upper_mark_eV": -1.1}}, "states_at_the_fermi_level_per_eV_per_atom": 0.48, "mean_states_per_eV_per_atom_in_ranges_from_the_fermi_level": {"−1.5 to 0 eV": 0.69, "−0.3 to 0 eV": 0.75, "0 to 0.3 eV": 0.35, "0 to 1.5 eV": 0.43}, "shares_at_the_fermi_level_percent": {"Ni 3d": 52, "Ta 5d": 33, "Ga 4p": 10, "Ga 4s": 1, "the rest": 5}, "states_at_the_fermi_level_per_eV_per_atom_of_its_element": {"Ni 3d": 0.49, "Ta 5d": 0.62, "Ga 4s": 0.012, "Ga 4p": 0.19}}, "ground_state": {"method": "r²SCAN", "program": "our DFT code", "energy_above_hull_meV_per_atom": 37, "magnetic_order": "none"}, "notes_on_the_results": {"notes": ["Within 1.5 eV of the Fermi level the density of states, per eV and atom and averaged over about 0.1 eV, is highest (1.36) at −0.80 eV. It stays above half of that from −1.03 to −0.12 eV. Within 1.5 eV of the Fermi level it is lowest (0.093) at −1.30 eV.", "The remaining notes are on the crystal's structure and ground state.", "The crystal lies 37 meV per atom above another structure of this formula, one from Alexandria in space group P6_3/mmc."]}, "run_times": {"this_property": ["Our DFT code, r²SCAN single point with density of states (4 atoms, 10×10×10 k-mesh, 19×19×19 k-mesh for the density of states): 6 s on 4 vCPUs (AMD EPYC)."]}}